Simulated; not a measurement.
{"formula": "NiRuCuGe", "space_group": "F-43m", "property": "plasma frequency and Fermi velocity", "method": {"name": "r²SCAN", "program": "The DFT code and BoltzTraP2 26.3.1", "known_error": "In our tests on 28 metals, its plasma frequencies missed the measured ones by 13% in the median and were mostly too high, most of all in the magnets Fe and FeSn, at 1.7 and 2.6 times the measured."}, "notes": ["BoltzTraP2 interpolated the bands from 145 irreducible k-points. The sums over the Fermi surface are at 300 K, without spin–orbit coupling. The plasma frequency is Drude's, unscreened. All electrons are taken to have one mean free path λ, which isn't calculated. Correlations that make electrons heavier are left out."], "values": {"plasma_frequency_eV": 4.94, "rms_fermi_velocity_1e5_m_per_s": 4.94, "resistivity_times_mean_free_path_1e-16_ohm_m2": 11.5}, "structure": {"cell": {"a": 5.811}, "sites": [["Ni", "4a", 0, 0, 0], ["Ru", "4b", 0.5, 0.5, 0.5], ["Cu", "4c", 0.25, 0.25, 0.25], ["Ge", "4d", 0.75, 0.75, 0.75]], "relaxed_in": "r²SCAN", "starting_structure": "a calculated one from the Alexandria database"}, "ground_state": {"method": "r²SCAN", "program": "dft", "energy_above_hull_meV_per_atom": 76, "magnetic_order": "none"}, "notes_on_the_results": {"notes": ["On their own k-mesh, these sums have 0.47 states per eV and atom at the Fermi level."]}, "run_times": {"this_property": ["r²SCAN single point with band energies, 3 runs (4 atoms, 1,024 k-points): from 6 s (bands at 145 k-points) to 17 s (bands at 320 k-points) on 4 vCPUs, summing to 34 s.", "BoltzTraP2, band interpolation and Boltzmann transport, 2 runs (4 atoms, 4 bands): 10 s (56 irreducible k-points) and 11 s (145 irreducible k-points) on 4 vCPUs (AMD EPYC).", "Together these used 3.7 vCPU-minutes."]}}